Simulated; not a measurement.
{"formula": "BaCuP2O7", "space_group": "P-1", "property": "Bader charges", "method": {"name": "r²SCAN+U (U = 3 eV on Cu), with Bader's analysis of the density", "program": "our DFT code", "known_error": "In our tests on over 100 crystals, our DFT code's and VASP's mean charges of an element differed by 0.01 e in the median, and by about 0.3 e at most, in perchlorates, where our DFT code's match a calculation with all the electrons."}, "notes": ["Sites are numbered by element in the order of the structure's list, and are given only where an element's atoms differ by 0.05 e or more.", "A Bader charge is not an oxidation state: in a salt it's usually smaller, and in an alloy it also counts how the atoms share the space.", "Our own script averages the atoms' charges, and gives any maximum of the density on a bond between two like atoms of a non-metal or metalloid to those atoms.", "The remaining notes are on the crystal's structure and ground state.", "In our tests on ten oxides and oxychlorides of divalent Cu, the gap in r²SCAN with a U missed measured ones by 0.4 eV on average, and was from 1.0 too narrow to 0.4 too wide.", "r²SCAN+U can choose the wrong magnetic order, or give one to a crystal that really has none."], "caution": "The crystal's structure or ground state is in some doubt; see the notes after the results.", "values": {"mean_charges_e": {"Ba": 1.71, "Cu": 1.33, "P": 3.86, "O": -1.54}, "charges_of_unlike_sites_e": {"O1": -1.5, "O2": -1.5, "O3": -1.56, "O4": -1.61, "O5": -1.57, "O6": -1.51, "O7": -1.51}, "mean_basin_volumes_Å3": {"Ba": 23.6, "Cu": 10.3, "P": 2.8, "O": 14.7}}, "structure": {"cell": {"a": 5.232, "b": 7.408, "c": 7.597, "alpha": 77.09, "beta": 91.39, "gamma": 84.3}, "sites": [["Ba", "2i", 0.3053, 0.2766, 0.0724], ["Cu", "2i", 0.3198, 0.1416, 0.598], ["P", "2i", 0.211, 0.6888, 0.5984], ["P", "2i", 0.1894, 0.7665, 0.217], ["O", "2i", -0.0712, 0.8815, 0.2111], ["O", "2i", -0.0633, 0.781, 0.6019], ["O", "2i", 0.2822, 0.5232, 0.7493], ["O", "2i", 0.2262, 0.6212, 0.4102], ["O", "2i", 0.2015, 0.6559, 0.0727], ["O", "2i", 0.4127, 0.8885, 0.205], ["O", "2i", 0.408, 0.8336, 0.5847]], "relaxed_in": "r²SCAN+U (U = 3 eV on Cu)", "starting_structure": "a calculated one from the Open Quantum Materials Database"}, "ground_state": {"method": "r²SCAN+U", "program": "our DFT code", "energy_above_hull_meV_per_atom": 0, "magnetic_order": "antiferromagnetic"}, "notes_on_the_results": {"notes": ["The remaining notes are on the crystal's structure and ground state.", "The crystal's relaxation moved far from the starting structure."]}, "run_times": {"this_property": ["Our DFT code, r²SCAN+U single point with Bader charges (44 atoms, 72 k-points, spin-polarised): 92 s on 16 vCPUs (AMD EPYC)."]}}